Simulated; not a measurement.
{"material": "amorphous SiO₂/largely crystalline HfO₂ with an oxide layer of 50% Ac and 50% Sn", "family": "dipole layers between amorphous silica and largely crystalline hafnia", "design": {"dopant": "Ac", "codopant": "Sn", "share": 50}, "added_cations_1e14_per_cm2": {"Ac": 3.63, "Sn": 3.63}, "method": "Learned potentials made this structure. NEP89 quenched the two films, and PET-MAD relaxed them, and then, with every mass set to 25 u, melted the middle of the stack at 5000 K, held it at 3200 K for 4.5 ps, cooled it to 1400 K in 9 ps and then to 100 K, and relaxed it. r²SCAN at 500 eV (PAW, Γ point, dipole correction) then relaxed it for up to 12 steps, towards 0.12 eV/Å. Atoms tagged 0 stayed where the potentials put them, and those tagged 2 moved as one body. The undoped stacks' and crystalline oxides' values were calculated beforehand in the DFT code, with the same PAW files. A threshold shift is the vacuum step of a blank, which is the same stack with a layer of HfO₂, less this stack's.", "check_against_measurements": "This method missed its check: for six elements, differences between mean shifts were 0.32 V off, where 0.25 was allowed and predicting no change gives 0.44. That supports a large change's direction, and not its size. The other quantities are unchecked. No measured shift was compared for Ac. No measured shift was compared for Sn.", "limits": "There is no silicon channel, gate metal or fixed charge, and the layer was put at the interface by hand. The potentials have no explicit long-range electrostatics. PET-MAD's energies favour large dipoles more than r²SCAN's do, so it probably exaggerates differences between layers. The slab's free faces can set its gap. The melt's height is fixed by an assumed volume for each oxide, which the added thickness mostly repeats.", "note": "This is one small glass. Its step scatters from glass to glass by 0.6 to 1.2 V, depending on the layer, so only the mean of many is a prediction. A state's shares are as the DFT code divides it among the atoms, and another division would give other shares.", "zero_of_the_shifts": "The blank only adds HfO₂ to HfO₂, which should shift nothing, yet its vacuum step lies 0.26 ± 0.05 V from that of the stack with no layer, for an unknown cause. So the zero of these shifts is unsure by about that much, and those from the blank were mostly more negative than the measured ones.", "threshold_shift_of_all_cells_V": {"mean": -0.503, "standard_error": 0.077, "cells": 111, "mean_from_the_stack_with_no_layer": -0.244}, "r2SCAN": {"vacuum_step_hafnia_less_silica_eV": -1.166, "slab_gap_eV": 1.855, "highest_filled_state_shares": {"Si": 0.0, "O": 0.95, "Hf": 0.04, "Ac": 0.0, "Sn": 0.0}, "lowest_empty_state_shares": {"Si": 0.03, "O": 0.52, "Hf": 0.0, "Ac": 0.0, "Sn": 0.44}, "threshold_shift_V": -0.7, "largest_force_left_eV_per_angstrom": 0.211, "dopants": {"Ac": {"effective_coordination_number": 6.14, "oxygen_bond_angstrom": 2.581, "share_of_its_oxygens_on_Si": 0.32, "share_of_its_oxygens_on_Hf": 0.42}, "Sn": {"effective_coordination_number": 4.35, "oxygen_bond_angstrom": 1.989, "share_of_its_oxygens_on_Si": 0.41, "share_of_its_oxygens_on_Hf": 0.29}}, "Si_O_Si_bridges": 43, "oxygens_on_one_Si": 10, "O_O_bonds": 0}, "structure_from_the_learned_potentials": {"cell_angstrom": [10.5, 10.5, 30.0], "elements": "Si O O O O Si O Si O O O O O O O O Si O O O O Si Si O Si Si Si Si O O O O O O O O O Si O O O Si Si O O O Si O Si Si Si Si O O Si O O O O O O O Si Si O O Si Si O Si O O O O O O O Hf O O O O O O Hf Hf Hf Hf Hf Hf Hf O O Hf Hf Hf Hf Hf Hf Hf Hf Hf Hf O O O O O Hf O O O Hf O O Hf O O O O O O O O O O O O O Hf O O Hf O O O O O Hf O O O O O Ac O O O O O O Ac Ac O O O Sn Ac Sn Sn Sn O O O O O", "tags": "0000011001100101111111111000100010000001101111100111010010010100111111102211121211121211122221211111122122122111212211122212221222112222111221121111111111111111111111", "positions_angstrom": [[9.438, 1.567, 7.619], [3.667, 6.087, 7.778], [10.252, 8.343, 5.998], [7.912, 2.169, 7.772], [0.241, 3.894, 8.9], [2.609, 8.749, 13.113], [9.491, 2.165, 12.85], [0.986, 3.529, 7.527], [6.335, 0.138, 7.533], [6.179, 6.541, 12.435], [3.632, 9.943, 12.703], [3.45, 8.221, 9.302], [4.907, 9.695, 5.642], [1.244, 1.982, 11.345], [9.073, 8.654, 8.498], [2.999, 7.391, 12.222], [2.071, 6.055, 11.933], [5.842, 0.807, 12.101], [1.15, 5.862, 10.598], [5.087, 3.206, 11.423], [5.819, 9.301, 14.066], [6.07, 7.371, 11.06], [4.069, 3.734, 12.557], [1.119, 9.1, 12.656], [10.354, 5.071, 9.972], [6.342, 1.71, 7.889], [2.511, 9.424, 8.712], [1.383, 8.343, 6.202], [0.985, 3.627, 13.683], [2.467, 2.821, 7.649], [5.47, 8.047, 7.582], [5.261, 2.635, 7.072], [0.367, 8.599, 18.911], [9.355, 0.16, 6.838], [1.267, 4.969, 6.853], [10.402, 2.577, 6.763], [9.43, 6.233, 9.238], [3.481, 10.419, 6.053], [10.253, 1.352, 9.013], [1.806, 10.371, 9.802], [5.266, 6.581, 9.866], [2.72, 5.62, 6.532], [0.956, 5.047, 14.476], [9.55, 4.311, 11.165], [5.851, 1.7, 9.442], [5.53, 8.849, 11.386], [1.547, 2.278, 12.961], [7.583, 8.795, 6.253], [6.082, 9.27, 6.718], [6.083, 2.008, 11.014], [5.279, 9.856, 12.643], [8.97, 7.67, 9.764], [2.229, 6.995, 5.768], [10.028, 0.046, 11.14], [9.071, 9.065, 6.909], [2.196, 9.582, 5.483], [10.06, 5.41, 15.154], [1.453, 8.596, 7.808], [3.56, 4.339, 5.865], [7.498, 7.622, 10.346], [3.37, 10.364, 7.694], [9.913, 8.017, 11.03], [4.518, 7.212, 8.591], [3.714, 2.834, 6.552], [9.117, 9.475, 13.279], [7.838, 4.17, 13.156], [10.141, 9.23, 12.06], [8.642, 3.28, 12.073], [3.171, 2.452, 13.054], [0.614, 0.878, 10.31], [7.613, 2.517, 11.085], [3.457, 1.497, 5.622], [0.248, 9.803, 22.49], [3.752, 2.03, 22.698], [0.213, 0.856, 18.777], [3.84, 3.122, 18.866], [5.554, 8.655, 20.748], [7.251, 0.557, 24.079], [7.238, 3.282, 18.993], [7.247, 9.803, 22.492], [5.542, 7.866, 16.886], [5.331, 5.883, 20.152], [3.116, 0.378, 18.506], [5.499, 6.964, 24.51], [7.16, 4.783, 20.337], [3.75, 0.556, 24.078], [9.036, 2.114, 19.236], [7.25, 10.05, 20.346], [1.919, 7.198, 19.29], [1.999, 8.394, 22.975], [9.0, 3.148, 22.994], [8.998, 4.522, 24.464], [2.001, 1.707, 24.514], [9.08, 7.371, 19.124], [5.5, 8.394, 22.974], [0.265, 10.02, 20.381], [1.92, 2.007, 19.134], [5.664, 2.018, 18.726], [5.666, 7.46, 18.838], [3.73, 4.607, 20.36], [3.662, 9.887, 20.24], [7.249, 5.814, 24.089], [3.749, 5.814, 24.089], [1.989, 8.614, 20.858], [8.999, 6.963, 24.51], [5.498, 9.768, 24.442], [3.007, 5.559, 18.483], [1.997, 4.522, 24.463], [5.5, 3.146, 22.995], [3.688, 8.234, 18.95], [8.987, 3.389, 20.865], [5.405, 0.604, 20.154], [0.249, 5.813, 24.088], [4.934, 4.645, 16.478], [3.747, 4.554, 22.51], [0.25, 0.557, 24.078], [7.734, 1.066, 14.936], [7.304, 8.707, 18.834], [8.209, 3.819, 16.62], [0.248, 4.555, 22.508], [5.499, 4.522, 24.463], [7.25, 4.556, 22.508], [9.002, 8.671, 20.792], [0.25, 2.032, 22.699], [9.002, 9.766, 24.443], [1.998, 6.963, 24.508], [7.521, 0.786, 18.634], [3.75, 7.278, 22.693], [0.248, 7.277, 22.691], [9.0, 8.393, 22.975], [2.017, 3.351, 20.8], [9.012, 0.705, 20.691], [2.001, 3.146, 22.995], [9.0, 1.706, 24.516], [7.249, 7.277, 22.692], [7.251, 2.032, 22.7], [10.118, 10.42, 15.948], [5.469, 3.457, 20.892], [0.196, 4.75, 20.402], [5.502, 1.706, 24.517], [2.0, 9.769, 24.443], [0.214, 6.092, 18.833], [8.953, 7.518, 17.047], [3.745, 9.802, 22.49], [1.916, 0.039, 16.188], [1.995, 5.899, 20.785], [1.126, 6.105, 13.244], [7.364, 6.104, 18.67], [1.989, 0.642, 20.707], [8.944, 5.896, 20.616], [3.085, 4.816, 11.864], [4.777, 6.708, 14.833], [7.212, 9.688, 16.292], [2.744, 8.552, 14.715], [2.233, 5.217, 15.493], [0.209, 3.34, 18.96], [9.543, 0.724, 14.218], [6.485, 3.124, 15.177], [8.559, 5.697, 16.465], [3.124, 4.177, 17.0], [8.166, 6.251, 13.201], [5.568, 1.47, 16.87], [2.099, 2.469, 16.994], [7.175, 6.145, 15.055], [1.124, 1.057, 13.97], [4.809, 4.373, 13.81]]}, "structure_after_r2SCAN": {"cell_angstrom": [10.5, 10.5, 30.0], "elements": "Si O O O O Si O Si O O O O O O O O Si O O O O Si Si O Si Si Si Si O O O O O O O O O Si O O O Si Si O O O Si O Si Si Si Si O O Si O O O O O O O Si Si O O Si Si O Si O O O O O O O Hf O O O O O O Hf Hf Hf Hf Hf Hf Hf O O Hf Hf Hf Hf Hf Hf Hf Hf Hf Hf O O O O O Hf O O O Hf O O Hf O O O O O O O O O O O O O Hf O O Hf O O O O O Hf O O O O O Ac O O O O O O Ac Ac O O O Sn Ac Sn Sn Sn O O O O O", "tags": "0000011001100101111111111000100010000001101111100111010010010100111111102211121211121211122221211111122122122111212211122212221222112222111221121111111111111111111111", "positions_angstrom": [[9.438, 1.567, 7.619], [3.667, 6.087, 7.778], [10.252, 8.343, 5.998], [7.912, 2.169, 7.772], [0.241, 3.894, 8.9], [2.496, 8.762, 13.012], [9.336, 1.969, 12.561], [0.986, 3.529, 7.527], [6.335, 0.138, 7.533], [6.617, 6.507, 12.204], [3.537, 9.923, 12.557], [3.45, 8.221, 9.302], [4.907, 9.695, 5.642], [1.139, 1.892, 11.352], [9.073, 8.654, 8.498], [2.966, 7.349, 12.216], [2.023, 6.065, 11.805], [5.819, 0.688, 11.997], [1.117, 5.927, 10.47], [4.815, 3.001, 11.386], [5.658, 9.204, 13.997], [6.131, 7.352, 10.904], [3.884, 3.698, 12.494], [1.024, 9.028, 12.461], [10.331, 5.071, 9.935], [6.342, 1.71, 7.889], [2.511, 9.424, 8.712], [1.383, 8.343, 6.202], [0.575, 3.616, 13.552], [2.467, 2.821, 7.649], [5.47, 8.047, 7.582], [5.261, 2.635, 7.072], [-0.021, 8.635, 18.694], [9.355, 0.16, 6.838], [1.267, 4.969, 6.853], [10.402, 2.577, 6.763], [9.43, 6.233, 9.238], [3.481, 10.419, 6.053], [10.253, 1.352, 9.013], [1.805, 10.35, 9.813], [5.205, 6.498, 9.877], [2.72, 5.62, 6.532], [0.598, 5.084, 14.227], [9.463, 4.343, 11.142], [5.742, 1.639, 9.393], [5.472, 8.704, 11.396], [1.303, 2.251, 12.962], [7.583, 8.795, 6.253], [6.082, 9.27, 6.718], [5.934, 1.935, 10.953], [5.18, 9.787, 12.573], [8.89, 7.649, 9.712], [2.229, 6.995, 5.768], [9.932, -0.142, 10.96], [9.071, 9.065, 6.909], [2.196, 9.582, 5.483], [9.578, 5.683, 14.609], [1.453, 8.596, 7.808], [3.56, 4.339, 5.865], [7.34, 7.724, 9.958], [3.37, 10.364, 7.694], [9.553, 7.832, 11.194], [4.518, 7.212, 8.591], [3.714, 2.834, 6.552], [9.011, 9.425, 13.246], [7.795, 3.976, 13.123], [9.997, 9.156, 12.017], [8.551, 3.188, 11.909], [2.899, 2.564, 13.167], [0.56, 0.788, 10.292], [7.405, 2.616, 10.953], [3.457, 1.497, 5.622], [-0.167, 9.816, 22.283], [3.337, 2.042, 22.492], [-0.132, 0.866, 18.552], [3.432, 3.174, 18.683], [5.129, 8.654, 20.544], [6.836, 0.57, 23.872], [6.792, 3.27, 18.727], [6.832, 9.816, 22.285], [5.225, 7.849, 16.761], [4.974, 5.875, 19.925], [2.862, 0.484, 18.401], [5.084, 6.977, 24.303], [6.768, 4.729, 20.133], [3.335, 0.568, 23.871], [8.639, 2.132, 18.979], [6.878, 10.071, 20.172], [1.515, 7.22, 19.097], [1.584, 8.407, 22.768], [8.585, 3.16, 22.788], [8.583, 4.534, 24.257], [1.586, 1.72, 24.307], [8.708, 7.434, 18.979], [5.085, 8.407, 22.768], [-0.122, 10.058, 20.188], [1.532, 2.051, 19.004], [5.201, 1.985, 18.604], [5.243, 7.49, 18.705], [3.327, 4.65, 20.181], [3.279, 9.898, 20.087], [6.834, 5.827, 23.882], [3.334, 5.827, 23.882], [1.584, 8.639, 20.644], [8.584, 6.976, 24.303], [5.083, 9.781, 24.235], [2.597, 5.586, 18.3], [1.582, 4.534, 24.256], [5.085, 3.159, 22.788], [3.282, 8.264, 18.736], [8.538, 3.416, 20.614], [5.044, 0.602, 20.057], [-0.166, 5.826, 23.881], [4.445, 4.671, 16.287], [3.332, 4.567, 22.302], [-0.165, 0.57, 23.871], [7.412, 1.141, 14.691], [6.932, 8.666, 18.705], [8.215, 3.798, 16.481], [-0.167, 4.568, 22.301], [5.084, 4.535, 24.256], [6.835, 4.569, 22.302], [8.632, 8.713, 20.607], [-0.165, 2.045, 22.492], [8.587, 9.779, 24.236], [1.583, 6.976, 24.301], [7.116, 0.767, 18.443], [3.334, 7.29, 22.486], [-0.167, 7.29, 22.484], [8.585, 8.406, 22.768], [1.628, 3.394, 20.609], [8.632, 0.746, 20.456], [1.586, 3.159, 22.788], [8.585, 1.719, 24.31], [6.834, 7.29, 22.485], [6.836, 2.045, 22.493], [9.617, 10.454, 15.891], [5.065, 3.457, 20.67], [-0.217, 4.779, 20.212], [5.087, 1.719, 24.31], [1.585, 9.782, 24.236], [-0.2, 6.104, 18.624], [8.621, 7.55, 16.871], [3.33, 9.815, 22.283], [1.454, -0.019, 16.251], [1.579, 5.934, 20.591], [0.979, 6.1, 13.039], [7.024, 6.035, 18.381], [1.581, 0.672, 20.531], [8.517, 5.936, 20.409], [2.936, 4.76, 11.731], [4.414, 6.748, 14.818], [6.946, 9.74, 16.212], [2.539, 8.579, 14.612], [1.627, 5.23, 15.455], [-0.177, 3.358, 18.792], [9.239, 0.732, 14.121], [6.169, 3.12, 15.206], [8.141, 5.696, 16.601], [2.668, 4.169, 16.861], [7.99, 5.874, 13.398], [5.186, 1.489, 16.735], [1.681, 2.458, 16.853], [6.887, 6.026, 15.012], [0.853, 1.043, 13.965], [4.742, 4.45, 13.599]]}, "run_times": ["melt and quench of 2 cells with the learned potential PET-MAD, 64 runs (166 atoms): 2,729 to 7,114 s each on 4 vCPUs (AMD EPYC, Intel Xeon).", "r²SCAN relaxation, 127 runs (166 atoms): 375 to 3,554 s each on 16 vCPUs (AMD EPYC, Intel Xeon).", "HSE06 single point, 3 runs (166 atoms): 745 to 1,917 s each on 16 vCPUs (AMD EPYC, Intel Xeon)."]}